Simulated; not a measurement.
{"formula": "Pt3AgAu2", "space_group": "P-3m1", "property": "Bader charges", "method": {"name": "r²SCAN, with Bader's analysis of the density", "program": "our DFT code", "known_error": "In our tests on over 100 crystals, our DFT code's and VASP's mean charges of an element differed by 0.01 e in the median, and by about 0.3 e at most, in perchlorates, where our DFT code's match a calculation with all the electrons."}, "notes": ["Sites are numbered by element in the order of the structure's list, and are given only where an element's atoms differ by 0.05 e or more.", "A Bader charge is not an oxidation state: in a salt it's usually smaller, and in an alloy it also counts how the atoms share the space.", "Our own script averages the atoms' charges, and gives any maximum of the density on a bond between two like atoms of a non-metal or metalloid to those atoms.", "Electrons between the atoms, as in an electride, count as an atom's unless the density has a maximum there.", "The values leave out spin–orbit coupling."], "structure": {"cell": {"a": 2.814, "c": 14.177}, "sites": [["Pt", "1a", 0, 0, 0], ["Pt", "2d", "1/3", "2/3", 0.3345], ["Ag", "1b", 0, 0, 0.5], ["Au", "2d", "1/3", "2/3", 0.8331]], "relaxed_in": "r²SCAN", "starting_structure": "a calculated one from the Open Quantum Materials Database"}, "values": {"mean_charges_e": {"Pt": -0.12, "Ag": 0.23, "Au": 0.06}, "charges_of_unlike_sites_e": {"Pt1": -0.06, "Pt2": -0.15}, "mean_basin_volumes_Å3": {"Pt": 16.8, "Ag": 14.7, "Au": 16.0}}, "ground_state": {"method": "r²SCAN", "program": "our DFT code", "energy_above_hull_meV_per_atom": 27, "magnetic_order": "none"}, "run_times": {"this_property": ["Our DFT code, r²SCAN single point with Bader charges (6 atoms, 972 k-points): 17 s on 4 vCPUs (AMD EPYC)."]}}